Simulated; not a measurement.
{"material": "amorphous As₂₁Si₁₅Te₆₄", "nominal_atomic_percent": {"As": 21.0, "Si": 15.0, "Te": 64.0}, "how_its_cells_were_made": "A learned potential (a NEP) cooled 6 melts of about 100 atoms (starting temperature 1200 K) at 0.7 K/ps, under 0.3 GPa, and another, PET-MAD, annealed them. VASP, in r²SCAN+rVV10 without spin, then relaxed each glass's atoms and volume at 0 K. The melts were cooled under a load, which was chosen to bring six trial glasses near their measured densities. So fast a quench leaves more disorder than a real glass has, and the composition may really crystallise or unmix.", "cell": "Number 2 of 5. One cell's values scatter about the glass's.", "atoms_in_the_cell": {"As": 20, "Si": 15, "Te": 62}, "structure": {"method": "A learned potential's quench, last relaxed in r²SCAN+rVV10 by our DFT code.", "cubic_cell_side_angstrom": 14.904, "positions_angstrom": {"As": [[3.56, 12.78, 4.61], [10.41, 14.08, 4.56], [0.02, 0.43, 7.61], [13.92, 11.3, 11.43], [7.0, 7.14, 11.79], [9.6, 8.81, 5.61], [6.83, 14.27, 4.05], [7.65, 4.89, 1.85], [0.69, 9.45, 11.2], [2.76, 3.0, 6.06], [11.21, 11.12, 2.7], [6.21, 14.07, 1.66], [12.33, 12.53, 4.46], [13.7, 0.66, 9.81], [7.88, 12.42, 0.81], [9.56, 14.22, 0.63], [3.78, 9.53, 6.85], [8.47, 6.51, 3.53], [3.91, 8.01, 0.84], [4.53, 0.14, 4.41]], "Si": [[6.66, 1.65, 10.51], [6.74, 2.34, 6.56], [5.91, 4.97, 9.02], [0.04, 8.0, 14.61], [13.26, 3.96, 11.39], [14.31, 3.18, 3.12], [1.34, 11.67, 8.38], [9.72, 11.67, 8.02], [11.11, 8.99, 3.77], [12.45, 2.9, 14.77], [7.09, 6.57, 0.25], [1.3, 9.65, 13.5], [14.12, 6.15, 11.16], [11.03, 6.92, 6.02], [12.65, 1.5, 3.24]], "Te": [[1.71, 5.81, 11.56], [3.1, 14.81, 13.79], [1.32, 1.19, 4.76], [12.71, 3.03, 9.11], [1.28, 2.7, 8.21], [13.49, 4.87, 1.24], [11.15, 0.18, 9.41], [9.35, 0.05, 13.03], [9.06, 9.22, 10.63], [5.36, 5.74, 13.52], [4.51, 12.07, 2.27], [5.9, 14.13, 10.31], [4.29, 7.91, 4.8], [2.22, 6.13, 8.76], [1.65, 5.43, 5.29], [11.46, 10.23, 6.89], [5.19, 11.72, 6.37], [13.11, 7.73, 4.72], [4.9, 0.65, 6.97], [10.51, 12.51, 10.26], [10.8, 2.54, 1.74], [1.15, 5.81, 0.4], [1.34, 10.26, 6.28], [13.93, 7.11, 8.8], [5.13, 4.79, 2.61], [13.81, 0.92, 14.01], [8.08, 5.29, 10.22], [4.76, 7.19, 9.35], [2.79, 10.65, 10.18], [14.02, 4.34, 5.34], [13.95, 9.26, 1.58], [13.05, 7.61, 12.94], [0.34, 2.83, 12.51], [11.2, 6.43, 8.52], [8.98, 6.95, 13.53], [7.66, 10.23, 8.5], [8.86, 13.56, 6.63], [8.64, 11.43, 3.15], [5.98, 4.76, 6.51], [6.39, 8.7, 1.43], [5.47, 13.63, 12.98], [11.2, 3.83, 12.82], [3.77, 9.82, 13.85], [0.02, 11.6, 14.56], [4.61, 3.08, 10.09], [2.66, 9.15, 2.93], [3.8, 2.54, 14.1], [2.15, 14.05, 8.47], [7.56, 2.24, 12.76], [9.99, 4.86, 4.99], [11.42, 12.86, 14.18], [8.31, 2.15, 8.58], [7.77, 1.87, 4.29], [13.46, 14.13, 2.54], [1.67, 2.47, 2.32], [10.21, 10.36, 14.16], [13.78, 11.91, 8.87], [11.79, 1.23, 5.6], [10.28, 7.48, 1.9], [7.98, 10.81, 12.67], [0.61, 13.19, 12.23], [5.31, 2.22, 1.51]]}}, "density": {"method": "The volume that VASP's r²SCAN+rVV10 gave after the learned potential's quench.", "known_error": "It was about 4% under the measured density in 32 chalcogenide glasses and films.", "g_per_cm3": 4.93}, "thermal_conductivity": {"method": "Calculated by the harmonic theory of Allen and Feldman, in r²SCAN+rVV10 without spin, by our plane-wave PAW DFT code. That relaxed the cell's atoms again at its volume, to 0.003 eV/Å, and found its force constants by perturbation theory, at 300 eV and Γ. They were interpolated to 4×4×4 wavevectors, with the long-ranged forces of the Born charges. A mode's diffusivity sums its couplings to the others by the heat flux, and we gave that sum's delta function a Gaussian's standard deviation of 0.32 meV, which is four spacings of the lower half of the modes. The modes have Bose–Einstein statistics, and the structure is frozen at every temperature. Anharmonicity, the long free paths of sound waves, any electrons' heat and a film's interfaces are left out.", "known_error": "It usually reads low, and it failed its check on changes. For about 35 chalcogenide glasses and films at room temperature, it gave a median of about 0.75 of the measured value, and 0.6 to 1.15 for eight in ten. Most bulk selenides read about 0.7, as did Ge₂Sb₂Te₅, the best-measured film, while one laboratory's films and two Te-rich glasses mostly read high. It followed the changes among bulk Ge–Ga–Se glasses, but among like tellurides it did worse than assuming none. Other temperatures are unchecked, and many such glasses soften or crystallise below 600 K.", "at_300_k_w_per_m_k": 0.12, "along_x_y_and_z_at_300_k_w_per_m_k": [0.101, 0.129, 0.13], "by_temperature_w_per_m_k": {"100 K": 0.114, "150 K": 0.117, "200 K": 0.119, "250 K": 0.12, "300 K": 0.12, "400 K": 0.121, "500 K": 0.121, "600 K": 0.121}}, "dielectric_response": {"method": "Perturbation theory in r²SCAN+rVV10 by our DFT code, on one shifted k-point, with the ions' part from the harmonic modes at Γ. One soft mode can dominate that part in a cell.", "known_error": "These weren't checked against measurements, and defect levels in a quenched cell's gap can inflate them. In 99 chalcogenide cells the electronic constant was a median 6% above that of a method in VASP, and the static one 9%. In this cell, the program warned that the k-points may be too few for this response.", "electronic_dielectric_constant": 11.6, "static_dielectric_constant": 16.3, "mean_born_charges_e": {"As": 0.71, "Si": 1.88, "Te": -0.68}}, "notes_on_the_results": {"remarks": ["One melt gave no relaxation. The relaxation stalled."]}, "run_times": ["r²SCAN+rVV10 relaxation, perturbation theory with a field and Allen–Feldman sums in our DFT code (97 atoms): 1,060 s on 16 vCPUs (AMD EPYC)."]}